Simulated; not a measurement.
{"formula": "TlCuThSe3", "space_group": "Cmcm", "property": "point defect", "of": {"defect": "Cu on Tl's site"}, "method": {"name": "HSE06 supercell at one k-point, with the atoms held where r²SCAN+rVV10 left them after a search in PBEsol, and corrected for its size", "program": "VASP 6.6.1, with our DFT code for the band gap and the permittivities, and pydefect 0.10.1 for the correction"}, "notes": ["Charges from +2 to −2 were calculated, in a supercell of 48 atoms whose images lie 9.5 Å apart. There, at one mean-value k-point, away from Γ, VASP relaxed 18 defect structures with PBEsol, and then, with r²SCAN+rVV10, the best at each charge that the defect held. A relaxation stops, often at its first step in the second functional, once it is predicted to gain under 4 meV more in the first or 8 meV in the second, and that gain is counted. One that runs out of steps may have up to 50 meV left. The size correction (after Kumagai and Oba) uses a static permittivity of 15 to 21 by axis.", "The remaining notes are on the crystal's structure and ground state.", "r²SCAN+rVV10 puts Cu's and Ag's filled d levels too high, so such a compound's gap is typically 0.6 to 1.1 eV too narrow, and can close."], "caution": "Some of these results are doubtful; see the notes after them.", "structure": {"cell": {"a": 4.173, "b": 14.232, "c": 10.887}, "sites": [["Tl", "4c", 0, 0.2518, 0.25], ["Cu", "4c", 0, 0.5343, 0.25], ["Th", "4a", 0, 0, 0], ["Se", "4c", 0, 0.9328, 0.25], ["Se", "8f", 0, 0.367, 0.5664]], "relaxed_in": "r²SCAN+rVV10", "starting_structure": "a measured one from the Crystallography Open Database"}, "values": {"host_band_gap_eV": 2.26, "stable_charges": null, "transition_levels": [{"charges": "0/-1", "above_valence_band_eV": null, "below_conduction_band_eV": null}]}, "ground_state": {"method": "r²SCAN+rVV10", "program": "our DFT code", "energy_above_hull_meV_per_atom": 0, "magnetic_order": "none"}, "notes_on_the_results": {"notes": ["VASP then ran HSE06 on three of the defect's structures and on the perfect cell, with the atoms held. Those are the states that were stable in r²SCAN or might become so, with any other spin that lay lowest in PBEsol but that neither of the two could hold, and the hybrid hasn't tested any other charge. The valence-band top is the perfect cell's highest level, moved by r²SCAN's step from its k-point to the true top, and the gap of 2.3 eV is HSE06's by our DFT code. These values leave out spin–orbit coupling, which narrows the ground state's gap by 0.02 eV.", "A carrier is widely spread in the hybrid. In so small a cell its exchange with itself and the size correction then make its level too deep, so that isn't settled.", "As the Fermi level rises through the gap, the defect's charge seems to go from 0 to −1. (0/−1) isn't settled, and came out 2.25 eV above the valence-band top and 0.00 eV below the conduction-band bottom. No positive state was found to be stable in the gap.", "Counting from the valence-band top, the study from r²SCAN+rVV10's energies, in the same gap, has (0/−2) at 2.12 eV.", "At a charge of 0, it has 3 Se at 2.35 to 2.38 Å, where Tl had 8 Se at 3.32 to 3.82 Å and 3 Cu at 3.73 to 4.02 Å (of which 3 Cu are now 4.12 to 5.18 Å away and 5 Se are now 4.44 to 6.35 Å away), and lies 2.6 Å off the site. At a charge of −1, with one unpaired electron and 78% of the atoms' spin on three Th, it has 3 Se at 2.40 Å, where Tl had 8 Se at 3.32 to 3.82 Å and 3 Cu at 3.73 to 4.02 Å (of which 3 Cu are now 4.13 to 5.23 Å away and 5 Se are now 4.48 to 6.40 Å away), and lies 2.6 Å off the site.", "At a charge of −1 a carrier has a wide orbital, which in so small a cell gains up to 0.10 eV too much by exchange with itself, so it may be bound that much less.", "Where Cu has a partly filled d or f shell, its levels are less sure, since its structures and spins come from semilocal functionals, and a hybrid too can misplace such a shell. Much of the conduction-band bottom lies on Th, whose 5f levels r²SCAN+rVV10 misplaces, so the defect's levels are less sure than usual.", "At a charge of 0 and −1 it has moved so far that it is really an interstitial beside a vacancy. An electron that might trap itself beside it wasn't sought. Only the nearest neighbours are listed, so longer bonds may be left out."], "on_the_method": {"known_error": "This sort of defect wasn't checked systematically, but donors' levels deeper than 0.1 eV were 0.3 eV from measured ones on average, and anion vacancies' 0.5 eV."}}, "run_times": {"this_property": ["Our DFT code, r²SCAN single point, 2 runs (12 atoms): 15 s (48 k-points) and 26 s (144 k-points) on 4 vCPUs (AMD EPYC).", "Our DFT code, r²SCAN single point with band energies (12 atoms, 48 k-points, bands at 52 k-points): 11 s on 16 vCPUs (AMD EPYC).", "Our DFT code, r²SCAN single point with band energies (12 atoms, 48 k-points, bands at 16 k-points): 23 s on 4 vCPUs (AMD EPYC).", "Our DFT code, HSE06 single point with band energies (12 atoms, 48 k-points, bands at 2 k-points): 3.6 min on 16 vCPUs (Intel Xeon).", "Our DFT code, r²SCAN single point with band energies (12 atoms, 81 k-points, bands at 4 k-points): 17 s on 4 vCPUs (Intel Xeon).", "Our DFT code, r²SCAN DFPT Γ-point phonons, permittivity and Born charges with their ground state (12 atoms, 81 k-points, further k-points of its own for the field's response): 50 s on 16 vCPUs (AMD EPYC).", "pydefect, finite-size charge corrections, 19 runs: 1 to 4 s each on 4 vCPUs, summing to 35 s.", "Its runs, timed or not, include those on the perfect crystal, and the semilocal search for the defect's structures."]}}